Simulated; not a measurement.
{"formula": "LiInUSe3", "space_group": "P2_1/m", "property": "altermagnetism and spin splitting", "method": {"name": "r²SCAN+rVV10", "program": "dft", "known_error": "Its classing of a given order agreed with a second analysis for all 137 antiferromagnets in our tests, so it is as sure as the calculated order and structure."}, "notes": ["These values belong to the calculated collinear order, which may well not be the real one, and another order would have others.", "The values leave out spin–orbit coupling.", "The remaining notes are on the crystal's structure and ground state.", "A partly filled 5f shell has several states in r²SCAN, and a calculation can end in one that is up to 0.1 eV per atom above the lowest, with another gap and another ranking of the magnetic orders.", "The moments on uranium are the spins alone, without the orbital moment, which opposes the spin and is usually as large or larger. The real moments on uranium, and their order, may be quite different, or they may vanish.", "r²SCAN puts the filled 5f levels of uranium too high and the empty ones too low, so the real gap may be much wider than r²SCAN's.", "With spin–orbit coupling a gap in r²SCAN+rVV10 is usually too narrow, so it needn't be nearer the real one than the gap without.", "r²SCAN+rVV10 can choose the wrong magnetic order, or give one to a crystal that really has none."], "caution": "The crystal's structure or ground state is in some doubt; see the notes after the results.", "structure": {"cell": {"a": 8.752, "b": 4.246, "c": 9.102, "beta": 102.99}, "sites": [["Li", "2e", 0.0792, 0.25, 0.0918], ["In", "2e", 0.1909, 0.25, 0.7389], ["U", "2e", 0.6737, 0.25, 0.6597], ["Se", "2e", 0.1242, 0.25, 0.3793], ["Se", "2e", 0.5549, 0.25, 0.3384], ["Se", "2e", 0.7878, 0.25, 0.9655]], "relaxed_in": "r²SCAN+rVV10", "starting_structure": "a calculated one from the Alexandria database"}, "values": {"is_altermagnet": false, "largest_spin_moment_within_a_sphere_μB": 1.98}, "ground_state": {"method": "r²SCAN+rVV10", "program": "dft", "energy_above_hull_meV_per_atom": 111, "magnetic_order": "antiferromagnetic"}, "notes_on_the_results": {"notes": ["In the calculated order, spins are parallel out to 4.25 Å, and opposed in all of the U–U pairs at 4.27 Å. The real crystal's pattern can be another.", "It isn't an altermagnet, since a translation takes one spin's atoms to the other's, which makes the two spins' bands the same at every k-point. None of the orders that were searched is one.", "The remaining notes are on the crystal's structure and ground state.", "The ground state's band edges weren't searched for again with spin–orbit coupling, so its gap with that may be too wide."]}}